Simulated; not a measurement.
{"formula": "Sr2NiIrO6", "space_group": "P1", "property": "Raman spectrum", "method": {"name": "harmonic modes at Γ, from force constants by displacements in r²SCAN+U, and Born charges and Raman tensors by perturbation theory in PBEsol, with Placzek's formula for a powder's areas at 532 nm and 300 K, off resonance", "program": "The DFT code, with our own scripts for the modes, their symmetries and their areas", "known_error": "In our tests on 11 magnets with a gap, ten of them with a U, half of 62 measured Raman lines were met within 1.2%, and nine in ten within 3.8%."}, "notes": ["Strongest means of largest area. Widths aren't calculated, and a narrow line may stand taller.", "At third order the DFT code takes a magnet only in a GGA without a U, whose gap is usually far too narrow, and the response may then be several times too large. So the lines' areas, the permittivity and any longitudinal frequency are unsettled, and nothing that rests on them counts as a value.", "Only a few kinds of bond are examined in naming a mode's motion, so it may also stretch others.", "Polar modes are given at their transverse frequencies, with only the Raman area that is scattered within about 15 cm⁻¹ of those. Their longitudinal and oblique waves scatter at other frequencies, and are left out of the lines, the total and the shares.", "Scattering by magnons is left out.", "Wavevectors q are in the reciprocal axes of the conventional cell.", "The values leave out spin–orbit coupling.", "The remaining notes are on the crystal's structure and ground state.", "The crystal's structure is within 0.1 Å of space group C2/m.", "With spin–orbit coupling a gap in r²SCAN+U is usually too narrow, so it needn't be nearer the real one than the gap without.", "The magnetic orders were compared without spin–orbit coupling, which is strong on Ir, and can change which is lowest.", "r²SCAN+U can choose the wrong magnetic order, or give one to a crystal that really has none."], "caution": "Some of these results are doubtful; see the notes after them.", "values": {"lines_allowed_by_symmetry": 27, "strongest_line_cm-1": null, "strongest_line_percent_of_area": null, "strongest_line_efficiency_1e-9_per_cm_per_sr": null, "total_efficiency_1e-9_per_cm_per_sr": null, "lines": [{"frequency_cm-1": 68, "symmetry": "A", "area_percent_of_strongest": null, "kinetic_energy_and_motion": "O 95%"}, {"frequency_cm-1": 73, "symmetry": "A", "area_percent_of_strongest": null, "kinetic_energy_and_motion": "O 97%"}, {"frequency_cm-1": 132, "symmetry": "A", "area_percent_of_strongest": null, "kinetic_energy_and_motion": "Sr 67%, Ir 19%"}, {"frequency_cm-1": 135, "symmetry": "A", "area_percent_of_strongest": null, "kinetic_energy_and_motion": "Sr 78%"}, {"frequency_cm-1": 139, "symmetry": "A", "area_percent_of_strongest": null, "kinetic_energy_and_motion": "Sr 89%"}, {"frequency_cm-1": 143, "symmetry": "A", "area_percent_of_strongest": null, "kinetic_energy_and_motion": "Sr 90%"}, {"frequency_cm-1": 147, "symmetry": "A", "area_percent_of_strongest": null, "kinetic_energy_and_motion": "Sr 88%"}, {"frequency_cm-1": 156, "symmetry": "A", "area_percent_of_strongest": null, "kinetic_energy_and_motion": "Sr 65%, Ir 22%"}, {"frequency_cm-1": 197, "symmetry": "A", "area_percent_of_strongest": null, "kinetic_energy_and_motion": "O 86%"}, {"frequency_cm-1": 224, "symmetry": "A", "area_percent_of_strongest": null, "kinetic_energy_and_motion": "Ni 74%, O 22%"}, {"frequency_cm-1": 233, "symmetry": "A", "area_percent_of_strongest": null, "kinetic_energy_and_motion": "Ni 77%"}, {"frequency_cm-1": 241, "symmetry": "A", "area_percent_of_strongest": null, "kinetic_energy_and_motion": "Ni 80%"}, {"frequency_cm-1": 256, "symmetry": "A", "area_percent_of_strongest": null, "kinetic_energy_and_motion": "O 94%"}, {"frequency_cm-1": 287, "symmetry": "A", "area_percent_of_strongest": null, "kinetic_energy_and_motion": "O 91%"}, {"frequency_cm-1": 313, "symmetry": "A", "area_percent_of_strongest": null, "kinetic_energy_and_motion": "O 88%"}, {"frequency_cm-1": 319, "symmetry": "A", "area_percent_of_strongest": null, "kinetic_energy_and_motion": "O 71%, Ir 28%"}, {"frequency_cm-1": 337, "symmetry": "A", "area_percent_of_strongest": null, "kinetic_energy_and_motion": "O 72%, Ir 24%"}, {"frequency_cm-1": 362, "symmetry": "A", "area_percent_of_strongest": null, "kinetic_energy_and_motion": "O 83%"}, {"frequency_cm-1": 379, "symmetry": "A", "area_percent_of_strongest": null, "kinetic_energy_and_motion": "O 98%"}, {"frequency_cm-1": 389, "symmetry": "A", "area_percent_of_strongest": null, "kinetic_energy_and_motion": "O 100%"}, {"frequency_cm-1": 409, "symmetry": "A", "area_percent_of_strongest": null, "kinetic_energy_and_motion": "O 100%"}, {"frequency_cm-1": 587, "symmetry": "A", "area_percent_of_strongest": null, "kinetic_energy_and_motion": "O 100%; stretches Ir–O and Ni–O"}, {"frequency_cm-1": 590, "symmetry": "A", "area_percent_of_strongest": null, "kinetic_energy_and_motion": "O 100%; stretches Ir–O and Ni–O"}, {"frequency_cm-1": 612, "symmetry": "A", "area_percent_of_strongest": null, "kinetic_energy_and_motion": "O 93%; stretches Ir–O and Ni–O"}, {"frequency_cm-1": 621, "symmetry": "A", "area_percent_of_strongest": null, "kinetic_energy_and_motion": "O 94%; stretches Ir–O and Ni–O"}, {"frequency_cm-1": 629, "symmetry": "A", "area_percent_of_strongest": null, "kinetic_energy_and_motion": "O 94%; stretches Ir–O and Ni–O"}, {"frequency_cm-1": 758, "symmetry": "A", "area_percent_of_strongest": null, "kinetic_energy_and_motion": "O 100%; stretches Ir–O and Ni–O"}], "optical_modes_by_where_symmetry_allows_them": {"Raman and infrared": "27A"}, "mean_electronic_permittivity_in_PBEsol": null}, "structure": {"cell": {"a": 5.537, "b": 5.543, "c": 5.561, "alpha": 60.83, "beta": 60.2, "gamma": 60.16}, "sites": [["Sr", "1a", 0, 0, 0], ["Sr", "1a", 0.5004, 0.4941, 0.5048], ["Ni", "1a", 0.2497, 0.2453, 0.2543], ["Ir", "1a", 0.7504, 0.746, 0.7533], ["O", "1a", 0.0224, 0.4798, 0.9661], ["O", "1a", 0.471, 0.0178, 0.547], ["O", "1a", 0.5072, 0.9354, 0.05], ["O", "1a", 0.5417, 0.4705, 0.9613], ["O", "1a", 0.9647, 0.0182, 0.5382], ["O", "1a", 0.9933, 0.5645, 0.4502]], "relaxed_in": "r²SCAN+U (U = 2.4 eV on Ni)", "starting_structure": "a calculated one from the Materials Project"}, "ground_state": {"method": "r²SCAN+U", "program": "dft", "energy_above_hull_meV_per_atom": 0, "magnetic_order": "antiferromagnetic"}, "notes_on_the_results": {"notes": ["By the unsettled areas, the line of largest area, at 758 cm⁻¹ and of symmetry A, has an efficiency of 352298 × 10⁻⁹ per cm and steradian, and 40% of the area of all the transverse lines. Together, they have 881094 × 10⁻⁹ per cm and steradian.", "In the vibration at 758 cm⁻¹, with the largest move of an atom taken as 0.1 Å, the first-order changes of length include +0.09 to +0.10 Å for Ir–O (1.92 to 1.93 Å long) and −0.10 to −0.09 Å for Ni–O (2.03 to 2.06 Å long).", "For the three strongest lines by the unsettled areas, the sites with at least 15% of the kinetic energy are: O1 (18%), O3 (17%), O5 (17%), O4 (17%), O6 (16%) and O2 (15%) in the A line at 758 cm⁻¹; O1 (26%), O2 (22%), O4 (22%) and O5 (21%) in the A line at 287 cm⁻¹; O2 (48%) and O1 (19%) in the A line at 587 cm⁻¹. An element's sites are numbered in the structure's order.", "With a least direct gap of only 0.34 eV in PBEsol, the Raman strengths are rough, and in our test a gap of 1.2 eV gave ZnO the wrong strongest line. They grow fast as a gap narrows, so any error in the gap shows in them, and a laser of 2.33 eV that is near the real gap, or above it, gives other strengths, by resonance.", "Its harmonic spectrum, by frozen waves, has a mode of 48i cm⁻¹ at q = (0, 1/2, 1/2), so the crystal may distort at 0 K, and all of this is for the undistorted structure.", "The remaining notes are on the crystal's structure and ground state.", "The crystal's relaxation began in space group I4/m with 10 atoms in the primitive cell, and didn't keep that symmetry.", "The crystal has moments on Ir, which has no U, and in our tests on such compounds the gap in r²SCAN+U was typically a third of HSE06's."]}, "run_times": {"this_property": ["r²SCAN+U finite-difference Γ-point phonons with their ground state (20 atoms, 108 k-points, spin-polarised): 35 min on 16 vCPUs (AMD EPYC).", "PBEsol single point, 2 runs (20 atoms, 32 k-points, spin-polarised): 28 to 34 s each on 4 vCPUs (AMD EPYC).", "PBEsol single point, 2 runs (20 atoms, spin-polarised): 25 s (168 k-points) and 27 s (108 k-points) on 16 vCPUs (AMD EPYC).", "PBEsol DFPT Raman tensors and χ⁽²⁾ with their ground state (20 atoms, 48 k-points, 600-point k-mesh for the field's response in a reduced basis, spin-polarised): 3.4 h on 32 vCPUs (AMD EPYC).", "PBEsol DFPT permittivity and Born charges with their ground state (20 atoms, 108 k-points, further k-points of its own for the field's response, spin-polarised): 3.2 min on 16 vCPUs (Intel Xeon).", "PBEsol single point with band energies, 3 runs (20 atoms, 168 k-points, spin-polarised): from 31 s (bands at 15 k-points) to 92 s (bands at 285 k-points) on 16 vCPUs (AMD EPYC), summing to 2.9 min.", "Together these used 121 vCPU-hours."]}}